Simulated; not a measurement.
{"formula": "BaBe2(BO3)2", "space_group": "Fddd", "property": "lattice thermal conductivity", "of": {"temperature_K": 600}, "method": {"name": "the phonons' Boltzmann equation with three-phonon, four-phonon and isotope scattering, and wave-like tunnelling between branches, on forces from r²SCAN", "program": "The DFT code, phono3py 4.13 and FourPhonon 1.3, with our own scripts for the force constants", "known_error": "In our test of r²SCAN near 300 K on 7 crystals with such strongly damped phonons, it was typically a factor of 1.4 from the measured value, and mostly too low."}, "notes": ["The conductivity is a mean over directions, for the perfect lattice as it is at 0 K, whether or not that survives to this temperature.", "The force constants were fitted to the forces in 64 randomly displaced supercells, with Born charges found by perturbation theory with r²SCAN.", "The strongest bonds set the cubic forces' share, which says little of a loosely held atom.", "The carriers' medians are weighted by the heat that each mode carries, and that of the free path needn't be the product of the other two. These medians follow whichever modes still carry the heat, so more scattering can raise them.", "Branches are counted from the lowest at each wavevector.", "The phonons' mesh has 252 wavevectors, and a listed mode's share of the heat is that of all its equivalent wavevectors together. The modes nearest Γ also stand for the longer waves that the mesh misses, so their shares, and those of the lowest frequencies, depend on the mesh. The four-phonon rates are sampled at random, so the lifetime and share of a mode that is scattered mostly that way can be far off.", "Tunnelling between branches is in the conductivity, and is left out of the shares of the heat and of the medians.", "An element's sites are numbered in the order in which the structure lists them.", "Wavevectors q are in the reciprocal axes of the conventional cell.", "The remaining notes are on the crystal's structure and ground state.", "The gap in r²SCAN is typically 20 to 30% too narrow, by our tests."], "caution": "Some of these results are doubtful; see the notes after them.", "values": {"conductivity_W_per_m_K": 2.7, "conductivity_by_axis_W_per_m_K": {"a": 2.1, "b": 2.0, "c": 3.9}, "isotopically_pure_conductivity_W_per_m_K": 2.7, "conductivity_in_100_nm_grains_W_per_m_K": 2.5, "conductivity_by_axis_within_one_100_nm_grain_W_per_m_K": {"a": 1.9, "b": 1.9, "c": 3.7}, "frequency_below_which_heat_is_carried_in_100_nm_grains_cm-1": {"50%": 116, "90%": 644}, "percent_of_heat_by_the_lowest_three_branches_in_100_nm_grains": 34, "lattice_thermal_diffusivity_mm2_per_s": 0.86, "isochoric_heat_capacity_MJ_per_m3_K": 3.11, "heat_carriers": {"median_free_path_nm": 2.5, "median_speed_km_per_s": 2.8, "median_lifetime_ps": 1.2, "percent_of_heat_capacity_that_carries_half_the_heat": 3.3}, "frequency_below_which_heat_is_carried_cm-1": {"50%": 93, "90%": 601}, "percent_of_heat_by_frequency_cm-1": {"0 to 100": 52, "100 to 200": 10, "200 to 300": 13, "300 to 400": 8, "400 to 500": 1, "500 to 600": 6, "600 to 700": 4, "700 to 800": 2, "over 800": 4}, "percent_of_heat_by_branch": {"1": 19, "2": 14, "3": 6, "4": 8, "5": 3, "6": 3, "7 to 66": 48}, "modes_that_carry_the_most_heat": [{"branch": 1, "at": "q = (0, 1/3, 0)", "equivalent_wavevectors": 2, "frequency_cm-1": 21, "speed_km_per_s": 2.2, "lifetime_ps": 41, "percent_of_heat": 3.1}, {"branch": 1, "at": "q = (1/7, 0, 1/3)", "equivalent_wavevectors": 4, "frequency_cm-1": 34, "speed_km_per_s": 3.4, "lifetime_ps": 10, "percent_of_heat": 2.6}, {"branch": 2, "at": "q = (1/7, 0, 0)", "equivalent_wavevectors": 2, "frequency_cm-1": 26, "speed_km_per_s": 3.2, "lifetime_ps": 21, "percent_of_heat": 2.4}, {"branch": 4, "at": "q = (0, 0, 1/3)", "equivalent_wavevectors": 2, "frequency_cm-1": 69, "speed_km_per_s": 6.3, "lifetime_ps": 4.5, "percent_of_heat": 2.4}, {"branch": 1, "at": "q = (1/7, 0, 0)", "equivalent_wavevectors": 2, "frequency_cm-1": 18, "speed_km_per_s": 2.2, "lifetime_ps": 39, "percent_of_heat": 2.2}, {"branch": 3, "at": "q = (1/7, 0, 0)", "equivalent_wavevectors": 2, "frequency_cm-1": 38, "speed_km_per_s": 4.9, "lifetime_ps": 8.0, "percent_of_heat": 2.1}, {"branch": 2, "at": "q = (0, 0, 1/3)", "equivalent_wavevectors": 2, "frequency_cm-1": 28, "speed_km_per_s": 3.8, "lifetime_ps": 11, "percent_of_heat": 2.1}, {"branch": 1, "at": "q = (1/7, 1/3, 1/3)", "equivalent_wavevectors": 8, "frequency_cm-1": 42, "speed_km_per_s": 2.8, "lifetime_ps": 4.6, "percent_of_heat": 1.5}], "heat_capacity_weighted_anharmonic_linewidth_percent_of_frequency": 4.7, "cubic_forces_at_classical_thermal_displacements_percent_of_harmonic": 18, "four_phonon_percent_of_heat_carrying_phonons_scattering": 21, "tunnelling_percent_of_conductivity": 32}, "structure": {"origin_choice": 2, "cell": {"a": 6.289, "b": 11.735, "c": 12.999}, "sites": [["Ba", "8a", 0.125, 0.125, 0.125], ["Be", "16g", 0.125, 0.125, 0.5326], ["B", "16f", 0.125, 0.4102, 0.125], ["O", "16f", 0.125, 0.5273, 0.125], ["O", "32h", 0.0819, 0.3521, 0.0361]], "relaxed_in": "r²SCAN", "starting_structure": "a measured one from the Crystallography Open Database"}, "ground_state": {"method": "r²SCAN", "program": "dft", "energy_above_hull_meV_per_atom": 0, "magnetic_order": "none"}, "notes_on_the_results": {"notes": ["The conductivity would be 22% higher without four-phonon scattering, and 2% higher in the relaxation-time approximation.", "Our own correction for the longest sound waves, which phono3py's mesh samples poorly, gives 8% of the conductivity.", "The grains' walls are taken to scatter every phonon. The conductivity in grains includes 0.86 W/(m K) of tunnelling, which was calculated again with the walls' scattering added to the modes' widths. The values by axis within one grain include tunnelling.", "Tunnelling isn't calculated again for the mean values without four-phonon scattering and with one isotope of each element, but is held at 0.85 W/(m K).", "By the fitted force constants, the lowest optical mode at Γ is 61 cm⁻¹, moving the atoms mostly along a, with 73% of its kinetic energy on Ba and 25% on O (13% on O2 and 12% on O1); and the lowest mode of the waves that double the cell, at the zone-boundary point q = (0, 1, 0), is 52 cm⁻¹, with 53% of its kinetic energy on Ba and 40% on O (23% on O1 and 18% on O2). A mode can be low because its atoms are heavy, so these shares needn't show which atom is held most loosely.", "At 600 K its phonons are strongly damped. Heat then also shifts their frequencies, which is left out, and can change the value by a third or more.", "A separate calculation of its harmonic spectrum, by frozen waves, found no imaginary mode at its own wavevectors."]}, "run_times": {"this_property": ["Drawing of randomly displaced supercells: 2 s on 4 vCPUs (AMD EPYC).", "r²SCAN single point, 62 runs: from 6 s (66 atoms, 2×2×2 k-mesh) to 18 s (110 atoms, 2×2×2 k-mesh) on 16 vCPUs (AMD EPYC), summing to 10 min.", "r²SCAN single point, 6 runs: from 13 s to 16 s (both of those: 66 atoms, 4 k-points) on 4 vCPUs (AMD EPYC), summing to 87 s.", "r²SCAN DFPT permittivity and Born charges with their ground state (22 atoms, 45 k-points, further k-points of its own for the field's response): 12 s on 16 vCPUs (AMD EPYC).", "phono3py and FourPhonon, phonon Boltzmann transport with three-phonon scattering and randomly sampled four-phonon processes, after a fit of force constants to given forces (22 atoms, 252 three-phonon q-points): 6.6 min on 16 vCPUs (AMD EPYC).", "Together these used 4.7 vCPU-hours."]}}